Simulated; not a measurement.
{"formula": "CePt2GaSi", "space_group": "P4/nmm", "property": "relaxed structure and formation energy", "method": {"name": "r²SCAN", "program": "our DFT code", "known_error": "On alloys and other crystals with few anions or none in our tests, it missed measured formation enthalpies by 0.05 eV per atom and volumes by 1.5% on average. Its competing phases and elements may have used any of our builds. Put on one zero, their energies agreed within 0.13 meV per atom in nine of ten, but about one magnetic run in fifty ended in another state."}, "notes": ["A learned potential took the relaxation's first steps, and DFT finished it. No distortion of lower symmetry was looked for, except any that an order of spins or orbitals brings, so the crystal may be unstable against one.", "The values with spin–orbit coupling rest on a further run, with no atom moved and the spins started along c. All the others leave it out. In our tests on six compounds, our DFT code and VASP differed by 0.01 eV per atom on average in the coupling's effect on the formation energy.", "The hull is built from a list of measured and predicted phases of these elements, in the same method. Most of those were relaxed by a learned potential and then loosely by DFT, which in a few left the potential's cell as it was.", "In our tests the cohesive energies of 22 transition metals missed by 0.4 eV per atom on average, and a compound carries its elements' errors in proportion.", "The states at the Fermi level are averaged over about 0.1 eV.", "A label such as Pt1 counts that element's sites, in the structure's order.", "The formation energy is relative to fcc Ce, fcc Pt, α-Ga and diamond Si.", "Our list of phases has no other structure of this formula, so none was compared.", "r²SCAN leaves the 4f electron of trivalent Ce at the Fermi level, which can make an insulator a metal. A partly filled 4f shell has several states in r²SCAN, and a calculation can end in one that is up to 0.1 eV per atom above the lowest.", "r²SCAN can give a metal moments that are too large, or that the real one lacks, and can choose the wrong order.", "The moment on Ce is the spin alone, without the orbital moment, which opposes the spin and is usually larger."], "caution": "Some of these results are doubtful; see the notes after them.", "structure": {"origin_choice": 2, "cell": {"a": 4.266, "c": 10.11}, "sites": [["Ce", "2c", 0.25, 0.25, 0.2523], ["Pt", "2a", 0.75, 0.25, 0], ["Pt", "2c", 0.25, 0.25, 0.6418], ["Ga", "2b", 0.75, 0.25, 0.5], ["Si", "2c", 0.25, 0.25, 0.875]], "relaxed_in": "r²SCAN", "before_relaxation": {"source": "a calculated one from the Open Quantum Materials Database", "space_group": "P4/nmm", "origin_choice": 2, "cell": {"a": 4.338, "c": 10.101}, "sites": [["Ce", "2c", 0.25, 0.25, 0.2511], ["Pt", "2a", 0.75, 0.25, 0], ["Pt", "2c", 0.25, 0.25, 0.6402], ["Ga", "2b", 0.75, 0.25, 0.5], ["Si", "2c", 0.25, 0.25, 0.8762]]}}, "values": {"formation_energy_eV_per_atom": -1.134, "energy_above_hull_meV_per_atom": 0, "cohesive_energy_eV_per_atom": 5.7, "band_gap_eV": 0.0, "states_at_fermi_level_per_eV_per_atom": 0.61, "unenhanced_sommerfeld_coefficient_mJ_per_K2_per_mol_of_atoms": 1.44, "density_g_per_cm3": 11.34, "volume_Å3_per_atom": 18.4, "magnetic_order": "antiferromagnetic", "kind_of_order_is_decided_in_this_method": false, "net_moment_μB_per_formula_unit": 0.0, "formation_energy_with_spin_orbit_eV_per_atom": -1.122, "band_gap_with_spin_orbit_eV": 0.0, "states_at_fermi_level_with_spin_orbit_per_eV_per_atom": 0.65, "dimensions_of_bonding": 3, "is_polar": false, "nearest_neighbours_Å": {"Pt–Si": 2.36, "Pt–Ga": 2.57, "Ce–Pt": 3.2}, "neighbours": {"Ce": "8 Pt (4 at 3.20 and 4 at 3.33 Å), 4 Si at 3.28 Å and 4 Ga at 3.29 Å [1 more Si at 3.81 Å]", "Pt1": "4 Si at 2.48 Å, 4 Pt at 3.02 Å and 4 Ce at 3.33 Å", "Pt2": "1 Si at 2.36 Å, 4 Ga at 2.57 Å and 4 Ce at 3.20 Å", "Ga": "4 Pt at 2.57 Å, 4 Ga at 3.02 Å and 4 Ce at 3.29 Å [distorted cuboctahedron]", "Si": "5 Pt (1 at 2.36 and 4 at 2.48 Å) and 4 Ce at 3.28 Å [1 more Ce at 3.81 Å]"}, "shortest_distances_of_other_pairs_Å": {"Si–Si": 3.94}, "lowest_mixture_of_other_formulas": [{"formula": "CePt2Ga2", "space_group": "P4/nmm", "share_of_atoms": 0.5, "formation_energy_eV_per_atom": -1.039, "structure_is_by_analogy": true}, {"formula": "CePt2Si2", "space_group": "P4/nmm", "share_of_atoms": 0.5, "formation_energy_eV_per_atom": -1.177, "structure_is_from": "the Materials Project"}], "energy_above_that_mixture_meV_per_atom": -26}, "notes_on_the_results": {"notes": ["The relaxed crystal is itself among the listed phases, one from OQMD.", "The magnetic order is undecided, since the lowest states are too close to rank with confidence."]}, "run_times": {"relaxation_and_ground_state": ["The learned potential PET-MAD, first guess at the structure, which DFT may not use (10 atoms): 13 s on 4 vCPUs (AMD EPYC).", "Our DFT code, r²SCAN single point, 5 runs (10 atoms): from 5 s (192 k-points, light settings) to 12 s (192 k-points, spin-polarised, light settings) on 4 vCPUs (AMD EPYC), summing to 42 s.", "Our DFT code, r²SCAN single point, 9 runs (spin-polarised): from 7 s (10 atoms, 486 k-points) to 45 s (20 atoms, 98 k-points, light settings) on 16 vCPUs, summing to 3.0 min.", "Our DFT code, r²SCAN relaxation, 5 runs (spin-polarised): from 11 s (10 atoms, 512 k-points, 4 steps) to 38 s (20 atoms, 256 k-points, 4 steps) on 16 vCPUs, summing to 1.9 min.", "Our DFT code, r²SCAN single point with band energies (20 atoms, 256 k-points, bands at 205 k-points, spin-polarised): 57 s on 16 vCPUs (AMD EPYC).", "Our DFT code, r²SCAN single point with density of states (20 atoms, 72 k-points, 576-point k-mesh for the density of states, spin-polarised): 58 s on 16 vCPUs (Intel Xeon).", "Our DFT code, r²SCAN+SOC single point with density of states (20 atoms, 72 k-points, 576-point k-mesh for the density of states): 1.9 min on 16 vCPUs (AMD EPYC).", "Together these used 2.4 vCPU-hours."]}}